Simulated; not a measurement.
{"material": "amorphous SiO₂/largely crystalline HfO₂ with an oxide layer of 75% Ca and 25% Na", "family": "dipole layers between amorphous silica and largely crystalline hafnia", "design": {"dopant": "Ca", "codopant": "Na", "share": 25}, "added_cations_1e14_per_cm2": {"Ca": 5.44, "Na": 1.81}, "method": "Learned potentials made this structure. NEP89 quenched the two films, and PET-MAD relaxed them, and then, with every mass set to 25 u, melted the middle of the stack at 5000 K, held it at 3200 K for 4.5 ps, cooled it to 1400 K in 9 ps and then to 100 K, and relaxed it. r²SCAN at 500 eV (PAW, Γ point, dipole correction) then relaxed it for up to 12 steps, towards 0.12 eV/Å. Atoms tagged 0 stayed where the potentials put them, and those tagged 2 moved as one body. The undoped stacks' and crystalline oxides' values were calculated beforehand in the DFT code, with the same PAW files. A threshold shift is the vacuum step of a blank, which is the same stack with a layer of HfO₂, less this stack's.", "check_against_measurements": "This method missed its check: for six elements, differences between mean shifts were 0.32 V off, where 0.25 was allowed and predicting no change gives 0.44. That supports a large change's direction, and not its size. The other quantities are unchecked. No measured shift was compared for Ca. No measured shift was compared for Na.", "limits": "There is no silicon channel, gate metal or fixed charge, and the layer was put at the interface by hand. The potentials have no explicit long-range electrostatics. PET-MAD's energies favour large dipoles more than r²SCAN's do, so it probably exaggerates differences between layers. The slab's free faces can set its gap. The melt's height is fixed by an assumed volume for each oxide, which the added thickness mostly repeats.", "note": "This is one small glass. Its step scatters from glass to glass by 0.6 to 1.2 V, depending on the layer, so only the mean of many is a prediction. A state's shares are as the DFT code divides it among the atoms, and another division would give other shares.", "zero_of_the_shifts": "The blank only adds HfO₂ to HfO₂, which should shift nothing, yet its vacuum step lies 0.26 ± 0.05 V from that of the stack with no layer, for an unknown cause. So the zero of these shifts is unsure by about that much, and those from the blank were mostly more negative than the measured ones.", "threshold_shift_of_all_cells_V": {"mean": -1.138, "standard_error": 0.086, "cells": 128, "mean_from_the_stack_with_no_layer": -0.874}, "r2SCAN": {"vacuum_step_hafnia_less_silica_eV": -0.517, "slab_gap_eV": 4.157, "highest_filled_state_shares": {"O": 0.95, "Si": 0.01, "Hf": 0.02, "Ca": 0.02, "Na": 0.0}, "lowest_empty_state_shares": {"O": 0.54, "Si": 0.12, "Hf": 0.02, "Ca": 0.14, "Na": 0.18}, "threshold_shift_V": -1.185, "largest_force_left_eV_per_angstrom": 0.099, "dopants": {"Ca": {"effective_coordination_number": 4.59, "oxygen_bond_angstrom": 2.308, "share_of_its_oxygens_on_Si": 0.68, "share_of_its_oxygens_on_Hf": 0.48}, "Na": {"effective_coordination_number": 3.65, "oxygen_bond_angstrom": 2.427, "share_of_its_oxygens_on_Si": 0.78, "share_of_its_oxygens_on_Hf": 0.44}}, "Si_O_Si_bridges": 41, "oxygens_on_one_Si": 14, "O_O_bonds": 0}, "structure_from_the_learned_potentials": {"cell_angstrom": [10.5, 10.5, 28.0], "elements": "O O O O O Si Si Si Si O Si Si O O O O O O O O Si Si O O Si Si O O O O Si O O Si Si O O Si O O Si Si Si Si O Si O O O O O O Si Si O O O Si O O O O O Si O O O O O Si O O Hf O Hf Hf Hf Hf O O O O O O O O O O O Hf O O O O O O O O O O O O O O Hf Hf Hf O O O O O Hf Hf Hf O O O O O Hf Hf Hf Hf Hf Hf O Hf O Hf Hf O O O O O Hf Hf O O Hf O O O Ca O O O Ca O Na Ca O Ca O Ca Ca Na O", "tags": "011010011110010011100101011000111100001111111011100001110000000000111001221111211121211221222121121212211212212121211212122122221122111121222112111111111111111", "positions_angstrom": [[1.5, 6.109, 8.458], [8.433, 8.624, 11.167], [0.502, 10.143, 11.212], [9.453, 1.032, 5.132], [10.026, 9.664, 15.658], [4.208, 8.184, 6.137], [9.647, 2.476, 5.926], [6.864, 8.062, 15.296], [9.896, 8.291, 14.75], [2.025, 1.284, 12.538], [8.048, 5.043, 9.21], [3.072, 6.487, 8.325], [7.533, 4.379, 7.828], [6.031, 3.854, 13.544], [8.498, 3.562, 5.513], [2.8, 2.696, 7.451], [2.14, 1.34, 9.749], [8.422, 3.152, 14.28], [3.37, 7.864, 12.139], [9.347, 2.106, 7.49], [7.524, 4.675, 6.241], [7.053, 2.583, 13.622], [7.769, 8.031, 7.57], [5.238, 3.233, 11.134], [6.704, 9.218, 7.6], [0.039, 6.707, 8.759], [8.381, 6.058, 12.142], [3.265, 4.152, 5.366], [8.193, 6.123, 5.857], [9.105, 8.671, 5.33], [1.198, 1.29, 11.134], [6.609, 1.412, 9.733], [9.189, 0.07, 9.561], [6.694, 2.651, 10.714], [9.963, 10.041, 5.643], [0.976, 9.902, 5.124], [5.645, 8.907, 6.415], [2.952, 1.328, 8.315], [4.944, 10.489, 11.198], [0.085, 2.412, 11.093], [7.602, 7.106, 11.218], [4.424, 6.992, 11.336], [9.782, 9.342, 10.454], [4.75, 4.002, 12.499], [9.648, 5.418, 9.234], [2.338, 2.895, 5.894], [6.019, 7.573, 11.541], [3.786, 6.683, 9.822], [7.356, 6.401, 9.731], [3.351, 7.867, 7.49], [0.69, 3.065, 5.762], [9.98, 10.101, 7.265], [4.397, 5.188, 6.004], [5.444, 0.203, 9.723], [5.993, 9.296, 9.065], [4.542, 5.55, 12.121], [5.934, 4.643, 5.801], [2.359, 10.478, 5.739], [3.961, 5.355, 7.573], [3.424, 9.337, 5.317], [2.252, 0.192, 7.371], [2.692, 1.472, 5.144], [4.458, 0.77, 8.579], [8.807, 7.499, 6.463], [10.143, 7.243, 7.326], [4.354, 6.725, 5.39], [0.017, 7.949, 9.837], [7.495, 2.211, 12.064], [7.745, 3.82, 10.24], [9.003, 0.622, 8.047], [7.481, 0.161, 7.617], [0.37, 8.32, 13.505], [4.015, 4.855, 22.448], [5.165, 3.104, 22.872], [8.023, 8.448, 18.794], [5.593, 3.133, 17.357], [0.43, 6.465, 17.462], [0.495, 10.196, 17.427], [10.415, 3.114, 22.876], [9.688, 4.722, 17.081], [4.146, 6.588, 19.049], [1.634, 3.152, 19.154], [2.723, 3.112, 22.823], [10.044, 6.936, 15.653], [5.486, 4.855, 21.059], [1.731, 4.909, 17.206], [1.763, 1.284, 17.288], [5.485, 8.357, 21.056], [10.412, 10.113, 22.871], [2.71, 2.084, 14.61], [7.97, 10.111, 22.822], [8.012, 8.361, 20.865], [5.486, 1.358, 21.054], [4.185, 2.993, 18.799], [2.721, 10.109, 22.819], [9.404, 9.887, 18.601], [1.071, 2.859, 15.383], [2.765, 1.364, 20.864], [1.434, 8.331, 17.289], [2.763, 8.362, 20.859], [4.046, 10.206, 18.422], [5.162, 10.108, 22.869], [5.16, 6.606, 22.871], [4.294, 8.023, 17.007], [5.565, 6.574, 17.506], [1.351, 10.114, 21.346], [2.998, 1.306, 18.841], [8.014, 4.86, 20.867], [10.411, 6.61, 22.872], [1.608, 10.105, 19.242], [7.969, 6.614, 22.822], [7.003, 4.725, 17.176], [6.604, 3.108, 21.347], [8.174, 1.381, 18.715], [1.354, 3.114, 21.348], [6.944, 1.548, 17.099], [6.825, 6.65, 19.158], [8.015, 1.363, 20.866], [6.952, 10.129, 19.257], [7.972, 3.111, 22.824], [3.05, 4.859, 18.741], [4.013, 8.357, 22.445], [9.264, 8.36, 22.45], [8.319, 4.764, 18.73], [6.6, 6.607, 21.347], [9.267, 4.86, 22.451], [2.719, 6.612, 22.815], [4.019, 1.357, 22.447], [1.624, 6.558, 19.195], [0.492, 3.096, 17.357], [6.602, 10.109, 21.346], [0.235, 8.362, 21.06], [4.456, 4.934, 17.107], [6.863, 3.1, 19.198], [6.609, 1.174, 14.2], [4.298, 2.285, 16.034], [9.267, 1.363, 22.451], [3.056, 8.355, 18.632], [0.237, 1.366, 21.06], [2.764, 4.857, 20.862], [1.349, 6.611, 21.344], [9.327, 6.739, 18.65], [3.496, 3.542, 13.36], [0.235, 4.862, 21.058], [6.371, 9.833, 12.668], [6.31, 6.539, 15.359], [9.711, 1.422, 17.19], [8.244, 8.259, 14.398], [2.262, 9.596, 13.077], [5.831, 9.086, 14.676], [4.126, 5.711, 14.8], [9.322, 3.802, 12.057], [9.402, 3.085, 18.962], [4.776, 10.37, 16.172], [2.974, 0.166, 14.852], [8.294, 5.261, 15.28], [8.524, 0.968, 15.423], [1.217, 7.122, 11.842], [7.172, 8.284, 16.923]]}, "structure_after_r2SCAN": {"cell_angstrom": [10.5, 10.5, 28.0], "elements": "O O O O O Si Si Si Si O Si Si O O O O O O O O Si Si O O Si Si O O O O Si O O Si Si O O Si O O Si Si Si Si O Si O O O O O O Si Si O O O Si O O O O O Si O O O O O Si O O Hf O Hf Hf Hf Hf O O O O O O O O O O O Hf O O O O O O O O O O O O O O Hf Hf Hf O O O O O Hf Hf Hf O O O O O Hf Hf Hf Hf Hf Hf O Hf O Hf Hf O O O O O Hf Hf O O Hf O O O Ca O O O Ca O Na Ca O Ca O Ca Ca Na O", "tags": "011010011110010011100101011000111100001111111011100001110000000000111001221111211121211221222121121212211212212121211212122122221122111121222112111111111111111", "positions_angstrom": [[1.5, 6.109, 8.458], [8.428, 8.586, 11.137], [0.508, 10.127, 11.178], [9.453, 1.032, 5.132], [10.176, 9.574, 15.388], [4.208, 8.184, 6.137], [9.647, 2.476, 5.926], [6.895, 7.957, 15.102], [9.93, 8.19, 14.526], [2.043, 1.214, 12.494], [8.066, 5.026, 9.204], [3.072, 6.487, 8.325], [7.533, 4.379, 7.828], [6.048, 3.73, 13.47], [8.498, 3.562, 5.513], [2.8, 2.696, 7.451], [2.14, 1.332, 9.734], [8.455, 3.058, 14.172], [3.394, 7.761, 12.151], [9.347, 2.106, 7.49], [7.524, 4.675, 6.241], [7.085, 2.478, 13.531], [7.769, 8.031, 7.57], [5.258, 3.182, 11.056], [6.704, 9.218, 7.6], [0.038, 6.696, 8.751], [8.381, 5.992, 12.099], [3.265, 4.152, 5.366], [8.193, 6.123, 5.857], [9.105, 8.671, 5.33], [1.202, 1.25, 11.109], [6.632, 1.386, 9.665], [9.182, 0.045, 9.556], [6.72, 2.616, 10.653], [9.963, 10.041, 5.643], [0.976, 9.902, 5.124], [5.645, 8.907, 6.415], [2.952, 1.328, 8.315], [4.976, 10.498, 11.191], [0.095, 2.374, 11.071], [7.614, 7.064, 11.199], [4.454, 6.927, 11.326], [9.784, 9.312, 10.444], [4.768, 3.918, 12.437], [9.666, 5.392, 9.216], [2.338, 2.895, 5.894], [6.034, 7.524, 11.508], [3.787, 6.656, 9.814], [7.37, 6.386, 9.701], [3.351, 7.867, 7.49], [0.69, 3.065, 5.762], [9.98, 10.101, 7.265], [4.397, 5.188, 6.004], [5.45, 0.198, 9.708], [5.989, 9.285, 9.057], [4.599, 5.474, 12.074], [5.934, 4.643, 5.801], [2.359, 10.478, 5.739], [3.961, 5.355, 7.573], [3.424, 9.337, 5.317], [2.252, 0.192, 7.371], [2.692, 1.472, 5.144], [4.458, 0.77, 8.579], [8.807, 7.499, 6.463], [10.143, 7.243, 7.326], [4.354, 6.725, 5.39], [0.02, 7.929, 9.825], [7.534, 2.143, 11.975], [7.775, 3.792, 10.21], [9.003, 0.622, 8.047], [7.481, 0.161, 7.617], [0.364, 8.137, 13.249], [4.113, 4.72, 22.227], [5.263, 2.969, 22.652], [8.107, 8.311, 18.579], [5.672, 3.015, 17.16], [0.501, 6.342, 17.246], [0.604, 10.07, 17.196], [10.513, 2.978, 22.656], [9.755, 4.612, 16.877], [4.23, 6.459, 18.847], [1.722, 3.027, 18.941], [2.821, 2.976, 22.603], [10.063, 6.856, 15.46], [5.584, 4.72, 20.838], [1.8, 4.785, 16.981], [1.853, 1.189, 17.064], [5.582, 8.222, 20.836], [10.51, 9.977, 22.651], [2.727, 1.952, 14.502], [8.068, 9.976, 22.602], [8.11, 8.226, 20.644], [5.584, 1.223, 20.833], [4.272, 2.867, 18.598], [2.818, 9.973, 22.599], [9.498, 9.706, 18.329], [1.046, 2.724, 15.185], [2.862, 1.228, 20.644], [1.513, 8.194, 17.066], [2.86, 8.227, 20.639], [4.125, 10.074, 18.219], [5.26, 9.972, 22.648], [5.258, 6.47, 22.651], [4.346, 7.878, 16.787], [5.633, 6.441, 17.311], [1.448, 9.978, 21.126], [3.088, 1.185, 18.623], [8.111, 4.724, 20.646], [10.509, 6.474, 22.652], [1.693, 9.982, 19.009], [8.066, 6.479, 22.602], [7.068, 4.615, 16.971], [6.702, 2.972, 21.126], [8.25, 1.238, 18.493], [1.452, 2.979, 21.128], [7.036, 1.43, 16.883], [6.911, 6.512, 18.945], [8.113, 1.228, 20.645], [7.05, 10.002, 19.036], [8.07, 2.976, 22.603], [3.122, 4.73, 18.519], [4.111, 8.221, 22.224], [9.361, 8.225, 22.23], [8.393, 4.642, 18.519], [6.698, 6.472, 21.127], [9.364, 4.724, 22.23], [2.817, 6.477, 22.595], [4.116, 1.222, 22.227], [1.705, 6.424, 18.968], [0.546, 2.976, 17.174], [6.699, 9.973, 21.126], [0.333, 8.227, 20.84], [4.524, 4.807, 16.898], [6.949, 2.968, 18.977], [6.682, 1.05, 14.085], [4.362, 2.151, 15.872], [9.365, 1.227, 22.231], [3.13, 8.22, 18.411], [0.334, 1.231, 20.84], [2.862, 4.722, 20.642], [1.447, 6.476, 21.123], [9.409, 6.615, 18.437], [3.503, 3.45, 13.266], [0.332, 4.726, 20.838], [6.471, 9.762, 12.566], [6.376, 6.424, 15.143], [9.798, 1.276, 17.007], [8.272, 8.25, 14.217], [2.25, 9.489, 12.99], [5.83, 8.95, 14.489], [4.122, 5.756, 14.642], [9.348, 3.766, 12.026], [9.48, 2.962, 18.746], [4.864, 10.262, 15.99], [3.008, 0.036, 14.736], [8.337, 5.171, 15.114], [8.662, 0.864, 15.217], [1.312, 6.924, 11.704], [7.212, 8.162, 16.722]]}, "run_times": ["melt and quench of 2 cells with the learned potential PET-MAD, 64 runs (159 atoms): 2,047 to 5,089 s each on 4 vCPUs (AMD EPYC, Intel Xeon).", "r²SCAN relaxation, 128 runs (159 atoms): 94 to 1,174 s each on 16 vCPUs (AMD EPYC, Intel Xeon).", "HSE06 single point, 4 runs (159 atoms): 416 to 817 s each on 16 vCPUs (AMD EPYC, Intel Xeon)."]}